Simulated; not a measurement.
{"formula": "Zr4AuC2", "space_group": "Cmcm", "property": "electric field gradients and quadrupole couplings", "method": {"name": "r²SCAN", "program": "dft", "known_error": "These runs use's own PAW data, which differ from the ground state's."}, "notes": ["The gradients are for atoms at rest. Vzz is the tensor's principal value of largest size. A coupling is the size of eQVzz/h, for the isotope's tabulated quadrupole moment Q (Stone, IAEA, INDC(NDS)-0833, 2021). A site's number counts its element's sites in the structure's order.", "Spin–orbit coupling is left out, which can move the gradients at and beside Au. In our tests it moved some heavy elements' by next to nothing, and Bi's in Bi₂Se₃ by over half."], "caution": "Some of these results are doubtful; see the notes after them.", "values": {"sites": {"Zr1": {"Vzz_1e21_V_per_m2": 12.6, "asymmetry": 0.15, "isotope": "91Zr", "quadrupole_coupling_size_MHz": 53.5, "highest_NQR_line_MHz": 16.0}, "Zr2": {"Vzz_1e21_V_per_m2": -7.76, "asymmetry": 0.59, "isotope": "91Zr", "quadrupole_coupling_size_MHz": 33.0, "highest_NQR_line_MHz": 9.34}, "Zr3": {"Vzz_1e21_V_per_m2": 1.74, "asymmetry": 0.15, "isotope": "91Zr", "quadrupole_coupling_size_MHz": 7.42, "highest_NQR_line_MHz": 2.22}, "Au": {"Vzz_1e21_V_per_m2": 28.0, "asymmetry": 0.87, "Vzz_axis": "along a", "isotope": "197Au", "quadrupole_coupling_size_MHz": 371, "highest_NQR_line_MHz": 208}, "C": {"Vzz_1e21_V_per_m2": -0.22, "asymmetry": 0.21}}}, "structure": {"cell": {"a": 3.411, "b": 11.42, "c": 12.07}, "sites": [["Zr", "4a", 0, 0, 0], ["Zr", "4c", 0, 0.4223, 0.25], ["Zr", "8f", 0, 0.2625, 0.6059], ["Au", "4c", 0, 0.1098, 0.25], ["C", "8f", 0, 0.364, 0.059]], "relaxed_in": "r²SCAN", "starting_structure": "a calculated one from the Alexandria database"}, "ground_state": {"method": "r²SCAN", "program": "dft", "energy_above_hull_meV_per_atom": 38, "magnetic_order": "none"}, "notes_on_the_results": {"notes": ["By Löwdin's projections in the DFT code, Au's d orbitals hold 9.45 electrons, and dxy + dx²−y² − (dxz + dyz)/2 − dz² is −0.02, with z along the axis of Vzz. These counts move charge from anions to cations, so they compare only between sites with like neighbours, and to about 0.03 electron. A positive imbalance makes Vzz more positive, but uneven p orbitals, which aren't counted, often outweigh it.", "The gradient at Au is less sure than the known error says. Those of linear gold(I) were 11 to 38% too small, and those of square-planar gold(III) up to 1.9 mm/s off, most of all where the measured one is near zero.", "At Zr1, Zr2, Zr3 and C, a coarser mesh of k-points may change the gradient by up to a quarter, or by 0.04 × 10²¹ V/m² where it is small.", "Where the asymmetry is near 1, Vzz's sign and axis say little."]}, "run_times": {"this_property": ["r²SCAN single point with electric field gradients (14 atoms, 900 k-points): 92 s on 4 vCPUs (Intel Xeon).", "r²SCAN single point with electric field gradients on a coarser k-mesh as a check (14 atoms, 450 k-points): 89 s on 4 vCPUs (Intel Xeon).", "r²SCAN single point (14 atoms, 450 k-points): 17 s on 16 vCPUs (AMD EPYC).", "Together these used 17 vCPU-minutes."]}}